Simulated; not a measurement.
{"material": "amorphous Hf₇₈La₁₄Si₈ oxide", "nominal_atomic_percent": {"Hf": 26.62, "La": 4.78, "O": 65.87, "Si": 2.73}, "how_its_cells_were_made": "The learned potential PET-MAD-S 1.6 cooled 6 melts of about 99 atoms (starting temperature 4400 to 4500 K) at 97 to 99 K/ps, with its pressure corrected to DFT's, to 45% of their starting temperature, and then to 300 K in a few ps. VASP, in r²SCAN+rVV10 without spin, then relaxed each glass's atoms and volume at 0 K. Springs kept the hot anions from pairing. So fast a quench leaves more disorder than a real glass has, and the composition may really crystallise or unmix.", "cell": "Number 4 of 6. One cell's values scatter about the glass's.", "atoms_in_the_cell": {"Hf": 26, "La": 4, "O": 64, "Si": 3}, "structure": {"method": "A learned potential's quench, last relaxed in r²SCAN+rVV10 by our DFT code.", "cubic_cell_side_angstrom": 10.837, "positions_angstrom": {"Hf": [[3.96, 8.27, 8.65], [2.35, 2.8, 8.51], [6.91, 7.73, 9.72], [5.18, 0.49, 9.33], [0.49, 6.89, 9.58], [3.37, 7.87, 0.91], [6.06, 3.77, 3.34], [6.57, 8.01, 5.92], [4.85, 2.35, 6.36], [1.2, 7.84, 6.16], [0.07, 7.3, 2.52], [9.57, 9.55, 4.63], [8.15, 0.8, 7.61], [1.0, 10.35, 2.38], [3.01, 5.3, 3.59], [8.61, 5.88, 4.93], [9.53, 9.33, 0.04], [4.23, 1.08, 1.69], [8.92, 2.41, 4.15], [1.86, 1.63, 4.76], [6.69, 9.68, 1.9], [7.63, 1.83, 0.5], [6.58, 0.16, 4.8], [9.3, 8.57, 7.66], [10.35, 3.7, 6.73], [1.61, 10.66, 9.78]], "La": [[4.76, 4.81, 0.15], [7.38, 4.1, 8.42], [8.4, 5.18, 1.04], [3.66, 5.4, 6.94]], "O": [[7.86, 4.1, 4.29], [8.86, 5.05, 6.8], [1.15, 4.22, 7.65], [1.86, 8.59, 2.16], [7.08, 1.44, 9.18], [9.0, 10.29, 8.89], [6.38, 5.19, 2.03], [3.75, 6.21, 2.04], [9.22, 6.33, 2.98], [4.48, 4.39, 4.51], [0.18, 7.93, 4.41], [2.85, 2.88, 6.3], [9.33, 2.92, 0.2], [3.56, 4.34, 9.06], [1.03, 5.46, 2.66], [4.28, 1.92, 8.28], [8.51, 0.49, 4.08], [5.59, 0.28, 3.01], [9.69, 2.87, 8.54], [5.22, 9.53, 5.47], [6.65, 6.34, 5.0], [7.26, 9.16, 3.81], [10.57, 4.84, 4.88], [10.21, 3.25, 2.79], [10.7, 7.07, 7.54], [5.64, 4.02, 7.03], [10.68, 9.47, 6.39], [5.79, 9.41, 9.26], [7.55, 2.5, 2.39], [4.86, 9.06, 1.52], [4.96, 7.38, 7.13], [1.53, 0.94, 8.21], [3.87, 10.13, 7.74], [10.45, 7.49, 0.61], [6.19, 0.79, 6.87], [10.3, 5.06, 9.98], [2.34, 7.3, 7.93], [7.4, 7.78, 7.73], [0.46, 0.09, 4.21], [7.63, 8.29, 0.7], [6.11, 2.14, 4.72], [2.1, 6.67, 10.66], [3.37, 0.89, 10.62], [0.39, 9.02, 9.42], [0.34, 10.79, 0.53], [2.37, 6.35, 5.11], [2.5, 0.87, 2.82], [6.61, 3.42, 10.71], [8.63, 2.27, 6.3], [8.06, 10.06, 6.27], [10.04, 9.28, 2.49], [1.88, 3.47, 3.76], [6.98, 5.78, 9.95], [0.07, 2.35, 5.3], [4.57, 2.97, 2.02], [9.03, 7.77, 9.54], [2.59, 9.16, 5.67], [8.28, 10.74, 0.92], [1.07, 2.84, 10.13], [2.97, 9.22, 10.19], [3.64, 0.69, 5.44], [4.79, 7.19, 10.19], [5.85, 0.63, 0.47], [8.74, 7.81, 5.6]], "Si": [[0.41, 4.2, 3.53], [3.8, 10.06, 6.11], [10.43, 3.42, 9.94]]}}, "density": {"method": "The volume that VASP's r²SCAN+rVV10 gave after the learned potential's quench.", "known_error": "It was 4% from the measured density (root mean square) in 45 oxide glasses and dense films.", "g_per_cm3": 8.22}, "thermal_conductivity": {"method": "Calculated by the harmonic theory of Allen and Feldman, in r²SCAN+rVV10 without spin, by our plane-wave PAW DFT code. That relaxed the cell's atoms again at its volume, to 0.003 eV/Å, and found its force constants by perturbation theory, at 500 eV and Γ. They were interpolated to 4×4×4 wavevectors, with the long-ranged forces of the Born charges. A mode's diffusivity sums its couplings to the others by the heat flux, and we gave that sum's delta function a Gaussian's standard deviation of 1.1 meV, which is four spacings of the lower half of the modes. The modes have Bose–Einstein statistics, and the structure is frozen at every temperature. Anharmonicity, the long free paths of sound waves, any electrons' heat and a film's interfaces are left out.", "known_error": "It usually reads low, and it failed its check on films. For about 55 bulk oxide glasses at room temperature, it gave a median 0.8 of the measured value, and 0.65 to 1.1 for eight in ten. About a quarter of those were measured as diffusivities, which we multiplied by our own heat capacities. For 19 oxide and nitride films the median was 0.8 too, but that range was 0.5 to 1.6, and it predicted the changes between one laboratory's films no better than assuming none. In–Zn and In–Ga–Zn oxides read 0.45 to 0.75, and no oxide of Hf or Zr could be checked. Other temperatures are nearly unchecked, and the cold values can be much lower still, as Si₃N₄'s was at 100 K.", "at_300_k_w_per_m_k": 0.763, "along_x_y_and_z_at_300_k_w_per_m_k": [0.783, 0.735, 0.772], "by_temperature_w_per_m_k": {"100 K": 0.395, "150 K": 0.532, "200 K": 0.635, "250 K": 0.709, "300 K": 0.763, "400 K": 0.831, "500 K": 0.868, "600 K": 0.891}}, "dielectric_response": {"method": "Perturbation theory in r²SCAN+rVV10 by our DFT code, on a shifted 2×2×2 mesh, with the ions' part from the harmonic modes at Γ. One soft mode can dominate that part in a cell.", "known_error": "These weren't themselves checked against measurements. In 356 oxide cells both constants were a median 2% above those of a method in VASP, whose static constant erred by about 25% against measured oxides. That one was 1.6 to 1.8 times too high for five of nine films with much La or Zr, and only 0.4 to 0.6 of the four highest measured constants, those of Nb₂O₅, SrTa₂O₆, LaLuO₃ and a bismuth borate.", "electronic_dielectric_constant": 4.08, "static_dielectric_constant": 19.7, "mean_born_charges_e": {"Hf": 4.9, "La": 4.22, "O": -2.42, "Si": 3.53}}, "run_times": ["r²SCAN+rVV10 relaxation, perturbation theory with a field and Allen–Feldman sums in our DFT code (97 atoms): 1,192 s on 16 vCPUs (AMD EPYC)."]}